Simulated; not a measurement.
{"formula": "Ba2ZnNbO6", "space_group": "Fm-3m", "property": "magnetic moments under pressure", "method": {"name": "r²SCAN, from cells of slightly less and more volume with the shape and atoms relaxed, at 0 K", "program": "dft", "known_error": "In our tests of r²SCAN on three strongly magnetic metals, the net moment's fall with pressure was within 12% of the measured one in two of them, but three times too small in YFe₂, and in 29 crystals whose d ln m/d ln V was 1 or more, another meta-GGA found no magnetic order in half, and typically differed by a factor of two in the rest."}, "notes": ["The remaining notes are on the crystal's structure and ground state.", "r²SCAN can give a metal moments that are too large, or that the real one lacks, and can choose the wrong order."], "caution": "The crystal's structure or ground state is in some doubt; see the notes after the results.", "structure": {"cell": {"a": 8.158}, "sites": [["Ba", "8c", 0.25, 0.25, 0.25], ["Zn", "4a", 0, 0, 0], ["Nb", "4b", 0.5, 0.5, 0.5], ["O", "24e", 0.2563, 0, 0]], "relaxed_in": "r²SCAN", "starting_structure": "a calculated one from the Alexandria database"}, "values": {"log_moment_slope_with_log_volume": 0.68, "hydrostatic_bulk_modulus_GPa": 124}, "ground_state": {"method": "r²SCAN", "program": "dft", "energy_above_hull_meV_per_atom": 84, "magnetic_order": "ferromagnetic"}, "notes_on_the_results": {"notes": ["With 2% less and more volume (steps of 0.02 in ln V), and the shape and atoms relaxed, in the same magnetic order, the pressure changes by +2.58 and −2.40 GPa, which is a bulk modulus of 124 GPa.", "The integral of the spin density's size, which is 0.12 μB per atom, changes by −1.49% when squeezed and by +1.22% when stretched, so d ln m/d ln V is 0.68. The net moment changes by −0.002 and +0.001 μB per formula unit.", "The remaining notes are on the crystal's structure and ground state.", "The crystal's carriers and moments are those of holes in its anions' p bands. A functional without exact exchange spreads such holes too far, and so can a hybrid on the same symmetric structure. A real crystal would probably trap them, on single anions or in bonds between two, and not be a magnetic metal."]}, "run_times": {"this_property": ["r²SCAN relaxation in a fixed cell, 3 runs (10 atoms, 9×9×9 k-mesh, spin-polarised, 3 steps): 6 to 15 s each on 16 vCPUs, summing to 28 s."]}}